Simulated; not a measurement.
{"material": "NiAl(110) on Ta₃N₅(011) (pseudobrookite structure)", "family": "metal films on ceramics with which they would react", "design": {"metal": "NiAl(110)", "substrate": "Ta3N5(011)"}, "interface": "NiAl(110) on Ta₃N₅(011) (pseudobrookite structure)", "metal_structure": "caesium chloride", "model": "A clean film on a clean face, at 0 K. It is strained to a common cell with at least six of its atoms to a layer, and never to a smaller one or a multiple of that, even where the two lattices match, so it usually meets the face at many different sites. The work of adhesion is the work to part them, or twice the metal's surface energy if that is less. The contact angle follows from it by the Young–Dupré equation.", "method": "r²SCAN+rVV10 with PAW at 450 eV, in the DFT code. The learned potential PET-MAD searched for the face's reconstruction and the film's placing, and DFT relaxed the lowest that it found, with the ceramic's lower half held and the film's outer layers rigid. There is no dipole correction. Each material's crystal and surface energy, and an insulator's band edges, were calculated once beforehand, and aren't among this design's timed runs.", "check_against_measurements": {"summary": "This method failed its check. On 45 pairs that would react, changes in the work of adhesion were 1.3 J/m² from those of liquid drops, mostly read at second hand, where 0.45 was allowed and predicting none gives 0.94. Under half of the large changes had the right sign. The drops' works were divided by 0.78, for temperature. A real drop lies on the products of its reaction, while this film lies on the unreacted crystal. The angle was not scored, and the height and any barrier are unchecked.", "properties": {}}, "warnings": ["A barrier below about 1 eV may be no barrier at all, since r²SCAN's Fermi level stops near its own conduction edge, which lies up to 0.8 eV below HSE06's.", "The film is perfectly ordered, and none of its elements is let gather at a face. Its contact angle is only formal.", "To fit the cell, the film is strained by over 7% in one direction, far more than a thick film would hold. The work to part is that strained film's, while the metal's surface energy, which sets the contact angle and caps the work of adhesion, is the unstrained one."], "work_of_adhesion_J_per_m2": 1.68, "work_to_part_J_per_m2": 1.68, "work_to_part_before_sides_relax_J_per_m2": 3.22, "work_to_part_by_PET_MAD_J_per_m2": 1.27, "contact_angle_degrees": 99, "metal_surface_energy_J_per_m2": 2.0, "ceramic_surface_energy_mean_of_both_faces_J_per_m2": 1.81, "first_layer_above_highest_ceramic_atom_angstrom": 1.05, "first_layer_to_nearest_ceramic_atom": {"Al–N": {"least_angstrom": 1.93, "mean_angstrom": 2.13}, "Al–Ta": {"least_angstrom": 2.79, "mean_angstrom": 3.02}, "Ni–N": {"least_angstrom": 1.89, "mean_angstrom": 2.75}, "Ni–Ta": {"least_angstrom": 2.46, "mean_angstrom": 3.02}}, "in_the_top_angstrom_of_a_cell_of_the_bare_face": "2 N and 1 Ta", "area_angstrom2": 112.2, "film_principal_strains": [0.0784, -0.0987], "angle_as_laid_between_film_shortest_in_plane_bond_and_face_shortest_repeat_degrees": 18.8, "k_mesh": [4, 2, 1], "electron_barrier_with_HSE06_edges_eV": 0.12, "ceramic_HSE06_gap_on_its_mesh_eV": 2.29, "barrier_range_over_the_middle_atoms_eV": 0.88, "barrier_definition": "The bulk's HSE06 conduction edge, lined up on the electrostatic potential at the slab's middle atoms, less the slab's r²SCAN+rVV10 Fermi level. The range is the span of those atoms' line-ups. That span is between single sites of a thin, relaxed slab, and isn't the mean's error. In 173 test designs the innermost atoms alone moved the mean by at most about 0.25 eV.", "bulk_HSE06_and_r2SCAN_edges_seconds_on_16_CPUs": 50, "crystals": ["Ta₃N₅ is indexed in Cmcm, with a = 3.869 Å, b = 10.242 Å, c = 10.269 Å, as DFT relaxed it. It started from the Crystallography Open Database's entry 1005006, which PET-MAD relaxed first.", "NiAl is indexed in Pm-3m, with a = 2.857 Å, as DFT relaxed it. It started from the Crystallography Open Database's entry 9008802, which PET-MAD relaxed first."], "structure_relaxed_by_PET_MAD": {"cell_angstrom": [[-7.737, 0.0, 0.0], [-3.869, -14.504, 0.0], [0.0, 0.0, 29.623]], "elements": ["N", "N", "Ta", "Ta", "N", "N", "N", "N", "Ta", "Ta", "N", "N", "Ta", "Ta", "N", "N", "N", "N", "Ta", "Ta", "N", "N", "Ta", "Ta", "N", "N", "N", "N", "Ta", "Ta", "N", "N", "N", "N", "Ta", "Ta", "N", "N", "N", "N", "Ta", "Ta", "N", "N", "Ta", "Ta", "N", "N", "N", "N", "Ta", "Ta", "N", "N", "Ta", "Ta", "N", "N", "N", "N", "Ta", "Ta", "N", "N", "N", "N", "Ta", "Ta", "N", "N", "N", "N", "Ta", "Ta", "N", "N", "Ta", "Ta", "N", "N", "N", "N", "Ta", "Ta", "N", "N", "Ta", "Ta", "N", "N", "N", "N", "Ta", "Ta", "N", "N", "Al", "Al", "Al", "Al", "Al", "Al", "Al", "Al", "Al", "Al", "Ni", "Ni", "Ni", "Ni", "Ni", "Ni", "Ni", "Ni", "Ni", "Ni", "Al", "Al", "Al", "Al", "Al", "Al", "Al", "Al", "Al", "Al", "Ni", "Ni", "Ni", "Ni", "Ni", "Ni", "Ni", "Ni", "Ni", "Ni", "Al", "Al", "Al", "Al", "Al", "Al", "Al", "Al", "Al", "Al", "Ni", "Ni", "Ni", "Ni", "Ni", "Ni", "Ni", "Ni", "Ni", "Ni", "Al", "Al", "Al", "Al", "Al", "Al", "Al", "Al", "Al", "Al", "Ni", "Ni", "Ni", "Ni", "Ni", "Ni", "Ni", "Ni", "Ni", "Ni"], "positions_angstrom": [[-3.87, -14.018, 5.5], [-7.739, -14.018, 5.5], [-5.804, -14.199, 6.056], [-9.673, -14.199, 6.056], [-7.738, -7.69, 6.424], [-3.87, -7.69, 6.424], [-5.804, -5.202, 6.699], [-1.935, -5.202, 6.699], [-7.738, -5.912, 7.091], [-3.869, -5.912, 7.091], [-5.804, -1.407, 6.981], [-1.935, -1.407, 6.981], [-5.804, -3.302, 7.47], [-1.935, -3.302, 7.47], [-7.738, -10.848, 7.608], [-3.87, -10.848, 7.608], [-7.738, -3.711, 7.864], [-3.869, -3.711, 7.864], [-5.804, -11.228, 8.118], [-9.673, -11.228, 8.118], [-5.804, -13.342, 7.839], [-9.673, -13.342, 7.839], [-7.738, -8.68, 8.02], [-3.87, -8.68, 8.02], [-5.804, -9.166, 8.497], [-9.672, -9.166, 8.497], [-7.738, -6.722, 8.84], [-3.869, -6.722, 8.84], [-5.804, -0.456, 8.973], [-1.935, -0.456, 8.973], [-5.804, -2.672, 9.39], [-1.935, -2.672, 9.39], [-7.738, -0.794, 9.492], [-3.869, -0.794, 9.492], [-7.738, -3.066, 9.862], [-3.869, -3.066, 9.862], [-5.804, -11.399, 10.029], [-9.673, -11.399, 10.029], [-7.738, -8.938, 10.435], [-3.869, -8.938, 10.435], [-5.803, -9.448, 10.703], [-9.672, -9.448, 10.703], [-7.737, -4.803, 10.712], [-3.869, -4.803, 10.712], [-7.737, -6.84, 10.85], [-3.869, -6.84, 10.85], [-5.803, -14.38, 11.139], [-9.672, -14.38, 11.139], [-5.803, -7.319, 11.331], [-9.672, -7.319, 11.331], [-7.743, -0.347, 11.613], [-3.867, -0.366, 11.628], [-7.739, -2.355, 11.8], [-3.87, -2.363, 11.813], [-5.793, -12.28, 11.8], [-9.664, -12.298, 11.787], [-7.724, -12.811, 12.128], [-3.859, -12.757, 12.093], [-5.819, -10.356, 12.483], [-9.599, -10.373, 12.459], [-7.759, -4.105, 12.637], [-3.901, -4.119, 12.64], [-7.729, -6.327, 12.969], [-3.897, -6.346, 12.948], [-5.828, -4.414, 13.165], [-1.964, -4.437, 13.152], [-5.801, -6.654, 13.518], [-1.934, -6.615, 13.332], [-7.774, -0.417, 13.689], [-3.891, -0.491, 13.79], [-5.792, -12.571, 14.029], [-9.631, -12.573, 14.018], [-7.702, -13.078, 14.375], [-3.832, -12.972, 14.405], [-5.888, -8.434, 14.461], [-9.567, -8.422, 14.364], [-5.759, -10.499, 14.435], [-9.641, -10.489, 14.401], [-7.794, -3.329, 14.656], [-3.898, -3.294, 14.706], [-7.718, -10.98, 15.051], [-3.826, -10.837, 14.822], [-5.884, -3.845, 15.166], [-1.976, -3.832, 15.193], [-5.706, -5.904, 15.368], [-2.114, -5.852, 15.338], [-7.778, -1.27, 15.411], [-3.913, -1.379, 15.534], [-5.87, -1.826, 15.851], [-1.936, -1.846, 15.848], [-7.622, -13.666, 16.308], [-3.79, -13.783, 16.162], [-5.846, -7.838, 16.317], [-9.651, -7.553, 16.076], [-7.717, -7.065, 16.824], [-3.81, -7.82, 16.884], [-11.637, -9.677, 17.843], [-7.983, -8.442, 18.167], [-11.895, -6.224, 17.939], [-10.718, -12.388, 17.608], [-15.329, -11.639, 16.914], [-13.247, -16.644, 17.774], [-9.961, -15.926, 17.804], [-14.197, -14.028, 17.918], [-12.408, -20.248, 18.058], [-16.64, -18.315, 18.133], [-13.992, -9.866, 17.875], [-10.222, -7.771, 18.481], [-6.312, -5.461, 17.119], [-12.98, -11.939, 18.223], [-9.335, -10.444, 18.075], [-15.45, -16.222, 18.375], [-11.834, -14.475, 17.959], [-8.792, -13.76, 17.99], [-14.276, -18.786, 18.141], [-11.377, -18.04, 18.157], [-13.134, -10.443, 20.105], [-9.717, -9.232, 20.167], [-13.894, -7.612, 19.934], [-12.358, -13.364, 20.068], [-8.901, -12.03, 19.885], [-15.007, -17.713, 20.165], [-11.584, -16.286, 20.0], [-15.848, -14.788, 20.144], [-10.342, -6.017, 20.117], [-10.792, -19.37, 20.034], [-11.79, -8.286, 20.247], [-8.357, -7.083, 20.175], [-16.372, -19.947, 20.159], [-11.041, -11.289, 20.07], [-7.561, -9.872, 20.14], [-13.675, -15.457, 20.032], [-10.255, -14.16, 20.008], [-14.506, -12.658, 20.154], [-12.852, -18.42, 20.184], [-9.476, -17.078, 20.136], [-11.381, -9.786, 22.102], [-7.899, -8.336, 22.102], [-12.154, -6.886, 22.102], [-10.607, -12.687, 22.102], [-14.863, -11.237, 22.102], [-13.315, -17.038, 22.102], [-9.833, -15.588, 22.102], [-14.089, -14.137, 22.102], [-12.541, -19.939, 22.102], [-16.797, -18.488, 22.102], [-13.509, -9.061, 22.102], [-10.027, -7.611, 22.102], [-6.545, -6.16, 22.102], [-12.735, -11.962, 22.102], [-9.253, -10.512, 22.102], [-15.443, -16.313, 22.102], [-11.961, -14.863, 22.102], [-8.479, -13.412, 22.102], [-14.669, -19.214, 22.102], [-11.187, -17.763, 22.102], [-13.122, -10.512, 24.123], [-9.64, -9.061, 24.123], [-13.896, -7.611, 24.123], [-12.348, -13.412, 24.123], [-8.866, -11.962, 24.123], [-15.056, -17.763, 24.123], [-11.574, -16.313, 24.123], [-15.83, -14.863, 24.123], [-10.414, -6.16, 24.123], [-10.8, -19.214, 24.123], [-11.768, -8.336, 24.123], [-8.286, -6.886, 24.123], [-16.41, -19.939, 24.123], [-10.994, -11.237, 24.123], [-7.512, -9.786, 24.123], [-13.702, -15.588, 24.123], [-10.22, -14.137, 24.123], [-14.476, -12.687, 24.123], [-12.928, -18.488, 24.123], [-9.446, -17.038, 24.123]]}, "structure_relaxed_by_DFT": {"cell_angstrom": [[-7.737, 0.0, 0.0], [-3.869, -14.504, 0.0], [0.0, 0.0, 29.623]], "elements": ["N", "N", "Ta", "Ta", "N", "N", "N", "N", "Ta", "Ta", "N", "N", "Ta", "Ta", "N", "N", "N", "N", "Ta", "Ta", "N", "N", "Ta", "Ta", "N", "N", "N", "N", "Ta", "Ta", "N", "N", "N", "N", "Ta", "Ta", "N", "N", "N", "N", "Ta", "Ta", "N", "N", "Ta", "Ta", "N", "N", "N", "N", "Ta", "Ta", "N", "N", "Ta", "Ta", "N", "N", "N", "N", "Ta", "Ta", "N", "N", "N", "N", "Ta", "Ta", "N", "N", "N", "N", "Ta", "Ta", "N", "N", "Ta", "Ta", "N", "N", "N", "N", "Ta", "Ta", "N", "N", "Ta", "Ta", "N", "N", "N", "N", "Ta", "Ta", "N", "N", "Al", "Al", "Al", "Al", "Al", "Al", "Al", "Al", "Al", "Al", "Ni", "Ni", "Ni", "Ni", "Ni", "Ni", "Ni", "Ni", "Ni", "Ni", "Al", "Al", "Al", "Al", "Al", "Al", "Al", "Al", "Al", "Al", "Ni", "Ni", "Ni", "Ni", "Ni", "Ni", "Ni", "Ni", "Ni", "Ni", "Al", "Al", "Al", "Al", "Al", "Al", "Al", "Al", "Al", "Al", "Ni", "Ni", "Ni", "Ni", "Ni", "Ni", "Ni", "Ni", "Ni", "Ni", "Al", "Al", "Al", "Al", "Al", "Al", "Al", "Al", "Al", "Al", "Ni", "Ni", "Ni", "Ni", "Ni", "Ni", "Ni", "Ni", "Ni", "Ni"], "positions_angstrom": [[-3.87, -14.018, 5.5], [-7.739, -14.018, 5.5], [-5.804, -14.199, 6.056], [-9.673, -14.199, 6.056], [-7.738, -7.69, 6.424], [-3.87, -7.69, 6.424], [-5.804, -5.202, 6.699], [-1.935, -5.202, 6.699], [-7.738, -5.912, 7.091], [-3.869, -5.912, 7.091], [-5.804, -1.407, 6.981], [-1.935, -1.407, 6.981], [-5.804, -3.302, 7.47], [-1.935, -3.302, 7.47], [-7.738, -10.848, 7.608], [-3.87, -10.848, 7.608], [-7.738, -3.711, 7.864], [-3.869, -3.711, 7.864], [-5.804, -11.228, 8.118], [-9.673, -11.228, 8.118], [-5.804, -13.342, 7.839], [-9.673, -13.342, 7.839], [-7.738, -8.68, 8.02], [-3.87, -8.68, 8.02], [-5.804, -9.166, 8.497], [-9.672, -9.166, 8.497], [-7.738, -6.722, 8.84], [-3.869, -6.722, 8.84], [-5.804, -0.456, 8.973], [-1.935, -0.456, 8.973], [-5.804, -2.672, 9.39], [-1.935, -2.672, 9.39], [-7.738, -0.794, 9.492], [-3.869, -0.794, 9.492], [-7.738, -3.066, 9.862], [-3.869, -3.066, 9.862], [-5.804, -11.399, 10.029], [-9.673, -11.399, 10.029], [-7.738, -8.938, 10.435], [-3.869, -8.938, 10.435], [-5.803, -9.448, 10.703], [-9.672, -9.448, 10.703], [-7.737, -4.803, 10.712], [-3.869, -4.803, 10.712], [-7.737, -6.84, 10.85], [-3.869, -6.84, 10.85], [-5.803, -14.38, 11.139], [-9.672, -14.38, 11.139], [-5.803, -7.319, 11.331], [-9.672, -7.319, 11.331], [-7.744, -0.36, 11.631], [-3.87, -0.378, 11.646], [-7.755, -2.37, 11.782], [-3.855, -2.371, 11.793], [-5.796, -12.283, 11.801], [-9.658, -12.289, 11.795], [-7.725, -12.814, 12.118], [-3.858, -12.763, 12.078], [-5.828, -10.346, 12.45], [-9.608, -10.359, 12.438], [-7.761, -4.119, 12.642], [-3.888, -4.123, 12.65], [-7.737, -6.337, 12.954], [-3.896, -6.345, 12.94], [-5.825, -4.41, 13.14], [-1.963, -4.465, 13.177], [-5.805, -6.661, 13.53], [-1.944, -6.643, 13.359], [-7.786, -0.444, 13.664], [-3.904, -0.507, 13.77], [-5.793, -12.576, 13.976], [-9.631, -12.574, 13.979], [-7.699, -13.096, 14.364], [-3.835, -13.013, 14.368], [-5.86, -8.447, 14.419], [-9.608, -8.437, 14.314], [-5.77, -10.481, 14.413], [-9.658, -10.488, 14.4], [-7.795, -3.377, 14.68], [-3.901, -3.321, 14.7], [-7.718, -10.992, 15.027], [-3.842, -10.863, 14.785], [-5.897, -3.878, 15.151], [-2.0, -3.873, 15.23], [-5.747, -5.898, 15.366], [-2.082, -5.902, 15.328], [-7.768, -1.289, 15.391], [-3.899, -1.374, 15.531], [-5.87, -1.832, 15.827], [-1.932, -1.854, 15.834], [-7.581, -13.655, 16.28], [-3.785, -13.806, 16.125], [-5.844, -7.878, 16.323], [-9.648, -7.625, 16.077], [-7.745, -7.131, 16.759], [-3.825, -7.851, 16.842], [-11.624, -9.67, 17.792], [-7.97, -8.467, 18.139], [-11.908, -6.276, 17.948], [-10.696, -12.409, 17.634], [-15.349, -11.578, 16.892], [-13.221, -16.626, 17.776], [-9.945, -15.944, 17.786], [-14.18, -14.021, 17.9], [-12.397, -20.256, 18.004], [-16.603, -18.33, 18.099], [-13.952, -9.86, 17.844], [-10.198, -7.76, 18.475], [-6.27, -5.479, 17.139], [-12.965, -11.939, 18.212], [-9.384, -10.393, 18.006], [-15.436, -16.236, 18.319], [-11.828, -14.495, 17.893], [-8.77, -13.819, 17.933], [-14.241, -18.778, 18.01], [-11.344, -18.043, 18.099], [-13.096, -10.394, 20.061], [-9.696, -9.227, 20.125], [-13.861, -7.654, 19.813], [-12.349, -13.385, 20.017], [-8.886, -12.031, 19.793], [-14.974, -17.725, 20.094], [-11.551, -16.259, 19.945], [-15.837, -14.791, 20.086], [-10.305, -5.983, 20.05], [-10.775, -19.412, 19.944], [-11.756, -8.235, 20.234], [-8.303, -7.05, 20.14], [-16.348, -19.927, 20.136], [-11.026, -11.296, 20.022], [-7.564, -9.94, 20.061], [-13.67, -15.493, 20.015], [-10.233, -14.129, 19.938], [-14.489, -12.63, 20.097], [-12.815, -18.399, 20.125], [-9.464, -17.124, 20.086], [-11.355, -9.778, 22.046], [-7.874, -8.328, 22.046], [-12.129, -6.878, 22.046], [-10.582, -12.679, 22.046], [-14.837, -11.229, 22.046], [-13.29, -17.03, 22.046], [-9.808, -15.58, 22.046], [-14.063, -14.13, 22.046], [-12.516, -19.931, 22.046], [-16.771, -18.481, 22.046], [-13.483, -9.053, 22.046], [-10.001, -7.603, 22.046], [-6.52, -6.153, 22.046], [-12.709, -11.954, 22.046], [-9.228, -10.504, 22.046], [-15.417, -16.305, 22.046], [-11.936, -14.855, 22.046], [-8.454, -13.404, 22.046], [-14.644, -19.206, 22.046], [-11.162, -17.756, 22.046], [-13.096, -10.504, 24.066], [-9.614, -9.053, 24.066], [-13.87, -7.603, 24.066], [-12.322, -13.404, 24.066], [-8.841, -11.954, 24.066], [-15.031, -17.756, 24.066], [-11.549, -16.305, 24.066], [-15.804, -14.855, 24.066], [-10.388, -6.153, 24.066], [-10.775, -19.206, 24.066], [-11.742, -8.328, 24.066], [-8.26, -6.878, 24.066], [-16.384, -19.931, 24.066], [-10.968, -11.229, 24.066], [-7.487, -9.778, 24.066], [-13.676, -15.58, 24.066], [-10.195, -14.13, 24.066], [-14.45, -12.679, 24.066], [-12.903, -18.481, 24.066], [-9.421, -17.03, 24.066]]}, "notes_on_the_results": {"warnings": ["By PET-MAD's energies of known phases, these two would react, by 0.15 eV an atom. This is their contact before any new phase has grown."]}, "run_times": ["search of a film's placings with PET-MAD (176 atoms): 349 s on 16 vCPUs (AMD EPYC).", "r²SCAN+rVV10 relaxation of a slab, 5 runs (80 to 176 atoms): 96 to 2,263 s each on 16 vCPUs (AMD EPYC, Intel Xeon).", "r²SCAN+rVV10 levels of a slab (176 atoms): 172 s on 16 vCPUs (Intel Xeon)."]}